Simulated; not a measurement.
{"formula": "Ca3Zn4Si2", "space_group": "C2/m", "property": "Bader charges", "method": {"name": "r²SCAN, with Bader's analysis of the density", "program": "our DFT code", "known_error": "In our tests on over 100 crystals, our DFT code's and VASP's mean charges of an element differed by 0.01 e in the median, and by about 0.3 e at most, in perchlorates, where our DFT code's match a calculation with all the electrons."}, "notes": ["Sites are numbered by element in the order of the structure's list, and are given only where an element's atoms differ by 0.05 e or more.", "A Bader charge is not an oxidation state: in a salt it's usually smaller, and in an alloy it also counts how the atoms share the space.", "Our own script averages the atoms' charges, and gives any maximum of the density on a bond between two like atoms of a non-metal or metalloid to those atoms.", "Electrons between the atoms, as in an electride, count as an atom's unless the density has a maximum there."], "structure": {"cell": {"a": 10.939, "b": 4.237, "c": 8.47, "beta": 105.61}, "sites": [["Ca", "2a", 0, 0, 0], ["Ca", "4i", 0.3303, 0, 0.3401], ["Zn", "4i", 0.0496, 0, 0.3826], ["Zn", "4i", 0.2789, 0, 0.9387], ["Si", "4i", 0.3926, 0, 0.7267]], "relaxed_in": "r²SCAN", "starting_structure": "a calculated one from the Alexandria database"}, "values": {"mean_charges_e": {"Ca": 1.39, "Zn": -0.45, "Si": -1.19}, "charges_of_unlike_sites_e": {"Zn1": -0.41, "Zn2": -0.48}, "mean_basin_volumes_Å3": {"Ca": 14.2, "Zn": 22.1, "Si": 29.0}}, "ground_state": {"method": "r²SCAN", "program": "our DFT code", "energy_above_hull_meV_per_atom": 25, "magnetic_order": "none"}, "run_times": {"this_property": ["Our DFT code, r²SCAN single point with Bader charges (9 atoms, 480 k-points): 11 s on 16 vCPUs (AMD EPYC)."]}}